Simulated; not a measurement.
{"formula": "FeSCl7", "space_group": "P2_1/c", "property": "effective masses", "method": {"name": "r²SCAN+U+rVV10 without spin–orbit coupling or phonons, as the bare bands' conductivity masses, averaged over each edge's carriers at 300 K", "program": "The DFT code and BoltzTraP2 26.3.1"}, "notes": ["A carrier's mass is the harmonic mean over directions.", "The distance to the next band is the least at one k-point, among the states within 0.1 eV of the edge.", "The moments are held in their order, which a real crystal may have lost at 300 K. Another order, even of nearly the same energy, can halve or double a heavy mass.", "Values are capped at 50 mₑ. A heavier mass is only rough, and the interpolation's noise can make it far too light.", "These masses can depend strongly on the U, and with the same U two codes differed by a quarter in one of our tests. Real carriers in such a crystal may hop as small polarons, which are left out.", "The remaining notes are on the crystal's structure and ground state.", "In our tests on five chlorides and bromides, the gap in r²SCAN with a U was up to 1.5 eV too narrow.", "r²SCAN+U+rVV10 can choose the wrong magnetic order, or give one to a crystal that really has none."], "caution": "Some of these results are doubtful; see the notes after them.", "values": {"electron_mass_mₑ": 14, "electron_masses_by_direction_mₑ": {"at 16° from [10−1]": 7.4, "along b": 18, "at 24° from [101]": "over 50"}, "electron_density_of_states_mass_mₑ": 10, "effective_density_of_conduction_states_at_300_K_per_cm3": 8e+20, "distance_to_the_next_conduction_band_of_its_spin_eV": 0.0, "hole_mass_mₑ": 20, "hole_masses_by_direction_mₑ": {"along b": 15, "at 8° from [10−1]": 16, "at 30° from the normal to the bc plane": 50}, "hole_density_of_states_mass_mₑ": 13, "effective_density_of_valence_states_at_300_K_per_cm3": 1.2e+21, "distance_to_the_next_valence_band_of_its_spin_eV": 0.0}, "structure": {"cell": {"a": 6.33, "b": 11.972, "c": 13.526, "beta": 101.49}, "sites": [["Fe", "4e", 0.115, 0.0174, 0.2355], ["S", "4e", 0.4704, 0.7461, 0.414], ["Cl", "4e", 0.006, 0.5539, 0.1261], ["Cl", "4e", 0.1085, 0.5753, 0.4021], ["Cl", "4e", 0.1546, 0.6652, 0.7253], ["Cl", "4e", 0.3096, 0.1415, 0.6115], ["Cl", "4e", 0.3121, 0.666, 0.003], ["Cl", "4e", 0.3501, 0.1428, 0.9857], ["Cl", "4e", 0.4303, 0.1004, 0.2486]], "relaxed_in": "r²SCAN+U+rVV10 (U = 2.5 eV on Fe)", "starting_structure": "a measured one from the Crystallography Open Database"}, "ground_state": {"method": "r²SCAN+U+rVV10", "program": "dft", "energy_above_hull_meV_per_atom": 0, "magnetic_order": "antiferromagnetic"}, "notes_on_the_results": {"notes": ["Electrons: 7.41 mₑ at 16° from [10−1], 17.8 along b and 62 at 24° from [101], with a harmonic mean of 14.5. Their density-of-states mass, with all bands and valleys, is 10.0 mₑ. At the edge's own wavevector, the next band of its spin lies 0.05 eV higher. Among the states within 0.1 eV of the edge, that vertical distance falls to zero.", "The magnetic cell is twice as large as the crystal's primitive cell. That folds the bands, so the next band can be the same one, brought from another wavevector.", "The interpolation failed our checks on a uniform k-mesh of 30 points, so these masses are from one of 80, with any finer points near the band edges."], "on_the_method": {"known_error": "We have no test on magnets or on crystals of molecules or on bands as narrow as its electrons' and holes', whose masses depend strongly on the functional and the U, and whose real carriers often hop as small polarons."}}, "run_times": {"this_property": ["r²SCAN+U+rVV10 single point with band energies, 27 runs (72 atoms, 24 k-points, spin-polarised): from 38 s (bands at 2 k-points) to 14 min (bands at 108 k-points) on 16 vCPUs, summing to 2.7 h.", "BoltzTraP2, band interpolation and Boltzmann transport, 2 runs (72 atoms, 108 bands): 9 s (121 irreducible k-points) and 48 s (997 irreducible k-points) on 4 vCPUs (Intel Xeon).", "Together these used 44 vCPU-hours."]}}